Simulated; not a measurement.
{"formula": "KSbBrF3", "space_group": "P-1", "property": "spin–orbit splittings at the band edges", "method": {"name": "r²SCAN with spin–orbit coupling", "program": "dft", "known_error": "In our tests on 11 semiconductors with no atom heavier than tellurium, r²SCAN's split-off energies were typically 5% under the measured ones (in Carrier and Wei, arXiv:cond-mat/0403409), while its gaps are usually too narrow, and its spin splittings have had only one test against measurement (Sakano et al., arXiv:1205.3005)."}, "notes": ["The bands, and so the gap, were made self-consistent with spin–orbit coupling, with no atom moved.", "The crystal has an inversion, which with time reversal keeps every level twofold, so no band's spins are split.", "Coordinates of k are in the reciprocal axes of the conventional cell.", "The remaining notes are on the crystal's structure and ground state.", "The gap of a halide in r²SCAN is typically 25 to 35% too narrow, by our tests."], "values": {"r²SCAN_gap_without_the_coupling_eV": 4.13, "r²SCAN_gap_with_the_coupling_eV": 4.04, "valence_top_at": "near k = (0.25, −0.13, 0.42)", "conduction_bottom_at": "zone-boundary point k = (0, 0.5, −0.5)", "valence_spin_splitting_meV": 0, "valence_spin_splitting_coefficient_α_eV_Å": 0, "conduction_spin_splitting_meV": 0, "conduction_spin_splitting_coefficient_α_eV_Å": 0}, "structure": {"cell": {"a": 4.372, "b": 7.451, "c": 8.77, "alpha": 109.24, "beta": 100.47, "gamma": 104.58}, "sites": [["K", "2i", 0.0204, 0.1964, 0.3579], ["Sb", "2i", 0.3037, 0.6686, 0.2112], ["Br", "2i", 0.4344, 0.2688, 0.0791], ["F", "2i", 0.2144, 0.2456, 0.6896], ["F", "2i", 0.2961, 0.6219, 0.421], ["F", "2i", 0.3999, 0.9618, 0.3206]], "relaxed_in": "r²SCAN", "starting_structure": "a calculated one from the Open Quantum Materials Database"}, "ground_state": {"method": "r²SCAN", "program": "dft", "energy_above_hull_meV_per_atom": 0, "magnetic_order": "none"}, "notes_on_the_results": {"notes": ["Without the coupling, neither edge is a threefold level that lies clear of the other bands, so no split-off energy is given."]}, "run_times": {"this_property": ["r²SCAN+SOC single point with band energies (12 atoms, 48 k-points, with a search for the band edges over many further k-points): 16 s on 16 vCPUs (AMD EPYC)."]}}